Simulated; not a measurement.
{"formula": "PdTa4S8", "space_group": "P6_3/mmc", "property": "band gap", "method": {"name": "HSE06, without phonons or spin–orbit coupling", "program": "dft", "known_error": "In our tests HSE06 left no gap in two magnets that are measured to have one of about 1 eV or more."}, "notes": ["The calculation keeps the crystal's symmetry, so it could miss a gap that needs orbitals or charges to order, or atoms to pair.", "Spin–orbit coupling, which is left out, can open a gap in a partly filled 4d or 5d shell.", "An atomic sphere holds only a third to three quarters of a 4d or 5d ion's spin.", "The remaining notes are on the crystal's structure and ground state.", "r²SCAN can give a metal moments that are too large, or that the real one lacks, and can choose the wrong order."], "caution": "Some of these results are doubtful; see the notes after them.", "values": {"band_gap_eV": 0.0, "sizes_of_the_largest_moments_within_atomic_spheres_μB": {"Pd": 0.73, "Ta": 0.15}}, "structure": {"cell": {"a": 6.688, "c": 12.432}, "sites": [["Pd", "2a", 0, 0, 0], ["Ta", "2b", 0, 0, 0.25], ["Ta", "6h", 0.4925, 0.985, 0.25], ["S", "4f", "1/3", "2/3", 0.1199], ["S", "12k", 0.1692, 0.3384, 0.6275]], "relaxed_in": "r²SCAN", "starting_structure": "a guess, made by putting other elements into another crystal's structure, and relaxing or resizing it with learned potentials"}, "ground_state": {"method": "r²SCAN", "program": "dft", "energy_above_hull_meV_per_atom": 0, "band_gap_eV": 0.0, "band_gap_with_spin_orbit_eV": 0.0, "magnetic_order": "ferromagnetic"}, "notes_on_the_results": {"notes": ["It isn't counted as a half-metal in HSE06: the majority spin has a gap of 0.08 eV, but the Fermi level lies at or beyond its lower edge.", "HSE06's run for the gap ends with other moments than the ground state's: the net moment per formula unit goes from 1.23 to 1.88 μB."]}, "run_times": {"this_property": ["HSE06 single point with band energies (26 atoms, 32 k-points, bands at 6 k-points, spin-polarised): 87 s on 32 vCPUs (AMD EPYC).", "PBEsol+U single point (26 atoms, 12 k-points, spin-polarised): 14 s on 4 vCPUs (AMD EPYC).", "HSE06 single point (26 atoms, 32 k-points, spin-polarised): 59 s on 32 vCPUs (AMD EPYC).", "Together these used 79 vCPU-minutes."]}}